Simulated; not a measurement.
{"formula": "LaSbOTe2", "space_group": "P4/nmm", "property": "optical response and colour of a metal", "method": {"name": "r²SCAN+rVV10", "program": "dft", "known_error": "In our tests on 21 metals, its reflectance near 633 nm missed the measured one by 4 percentage points in the median, but by 19 to 28 in copper, TiN and AuAl₂, and in an earlier test by 38 in VN."}, "notes": ["The spectrum is that of independent particles, without local fields or spin–orbit coupling. The free electrons' damping isn't calculated, but taken as 0.1 eV. The transitions between bands are smeared by 0.1 eV, and their lifetimes, which would smooth peaks and dips, are left out.", "Local fields would change ε most for light polarised perpendicular to its layers. r²SCAN+rVV10 misplaces the f levels of La, so the transitions from or to them are unreliable."], "caution": "Some of these results are doubtful; see the notes after them.", "values": {"unscreened_plasma_energy_of_free_electrons_eV": null, "polarisation_of_plasmon_and_onset": "none, as they are those of the mean ε", "lowest_plasmon_eV": null, "interband_onset_eV": null, "reflectance_percent": {"450 nm": 41, "550 nm": 50, "633 nm": 53, "650 nm": 52}, "permittivity_at_633_nm": {"ε1": -1.1, "ε2": 7.7}, "dip_in_reflectance": {"wavelength_nm": 410, "reflectance_percent": 35}, "interband_ε2": {"0.5 eV": 43, "0.75 eV": 120, "1 eV": 29, "1.25 eV": 17, "1.5 eV": 8.8, "2 eV": 7.2, "3 eV": 7.5, "5 eV": 6.0}, "plasmonic_quality_−ε1/ε2_at_633_nm": 0.15, "colour_CIELAB": {"L*": 76, "a*": 0, "b*": 10, "C*": 10}, "sunlight_absorbed_by_an_opaque_piece_percent": 46, "daylight_through_a_10_nm_film_percent": 41, "width_of_hyperbolic_range_eV": 0.65, "absorption_of_a_small_sphere_in_water_um2_per_um3": {"400 to 700 nm": 25, "700 to 1350 nm": 4.2}, "mean_interband_ε2_from_800_to_2500_nm": 45}, "structure": {"origin_choice": 2, "cell": {"a": 4.238, "c": 15.546}, "sites": [["La", "2c", 0.25, 0.25, 0.0748], ["Sb", "2c", 0.25, 0.25, 0.6348], ["O", "2a", 0.75, 0.25, 0], ["Te", "2c", 0.25, 0.25, 0.3985], ["Te", "2c", 0.25, 0.25, 0.8124]], "relaxed_in": "r²SCAN+rVV10", "starting_structure": "a calculated one from the Alexandria database"}, "ground_state": {"method": "r²SCAN+rVV10", "program": "dft", "energy_above_hull_meV_per_atom": 43, "magnetic_order": "none"}, "notes_on_the_results": {"notes": ["A reflectance is a flat surface's at normal incidence, and the colour is that of its mirror reflection in daylight. They and ε are means over polarisations. The film is free-standing, and the sunlight is AM1.5G. The sphere is far smaller than the wavelength, and a value for a range is a mean over photon energy. The dip is the lowest clear local minimum from 390 to 750 nm, and its place is only rough.", "The crystal is so anisotropic that the film is calculated from the whole tensor of ε, and not from its mean. The film's value is the daylight that passes through flat grains which are much wider than the wavelength, averaged over all their orientations, for unpolarised light that falls face on. A single crystal 10 nm thick would pass 34 to 49%, depending on its orientation. A film whose grains are far smaller than its thickness would pass 42%, by Bruggeman's effective medium. We haven't tested either model of the grains against a measured film, and grains of a size between them can give a value outside both.", "In this method it is a semimetal, whose few free carriers depend on how the Fermi level is smeared. Their plasma energy comes out about 0.7 eV (0.8 across c and 0.0 along c), which is too rough to count as a value, and the plasmon gets none either.", "Up to 8 eV, the mean ε₂ of the transitions between bands has local peaks of 123 at 0.7 eV, 14 at 3.3 eV and 6.4 at 6.2 eV. It is already over 1 at 0.3 eV, the lowest energy that is looked at, so no onset is given.", "At 633 nm, by axis, ε is −8.0 + 11i across c and 13 + 1.8i along c. Depending on the polarisation, it reflects 63% across c and 32% along c, a contrast of 31 points.", "Between 0.5 and 5 eV, a small sphere of it in water absorbs with its most prominent peak at 2.77 eV, where its cross-section for each volume is 38 μm² per μm³ and ε is −1.8 + 4.8i for the polarisation that absorbs most. By 5 eV that cross-section has risen further, to 54. The sphere's plasmon needs ε₁ near −3.5 and a small ε₂.", "From 0.94 eV to 1.59 eV the crystal is hyperbolic: ε₁ is negative for one polarisation and positive for another, and in both larger in size than ε₂. The loss matters least at 1.44 eV, where ε is −19 + 14i across c and 10 + 2.8i along c. Its lower end is set by the negative ε₁, and just beyond it ε is −65 + 66i across c. Its upper end is set by the negative ε₁, and just beyond it ε is −11 + 11i across c.", "The remaining notes are on the crystal's structure and ground state.", "The ground state's bands, in r²SCAN+rVV10, touch or overlap only slightly, and that functional can close a real gap."]}, "run_times": {"this_property": ["r²SCAN+rVV10 single point with independent-particle optics (10 atoms, 200 k-points, 101 empty bands, k·p interpolation between the k-points): 51 min on 4 vCPUs (AMD EPYC)."]}}